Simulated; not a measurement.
{"formula": "PbH3SBr3", "space_group": "Cm", "property": "band gap", "method": {"name": "HSE06, without phonons or spin–orbit coupling, but for the values that name the coupling", "program": "dft", "known_error": "In our tests on 56 compounds of Tl, Pb or Bi, HSE06 without spin–orbit coupling missed the measured gap by 0.5 eV on average, and was usually too wide."}, "notes": ["HSE06's band edges were sought on its k-mesh, at points where the ground state's bands lie at or near their edges, and where its own levels pointed to a narrower gap. So a place that symmetry doesn't fix is usually taken from those bands, and is only rough.", "The change that spin–orbit coupling makes to the gap is from HSE06 made self-consistent with it.", "If this is a halide perovskite, its gap with the coupling is far too narrow: in our tests by 0.5 eV with germanium, and in static cubic cells by 1.1 to 2.1 with tin and 1.5 with lead.", "Coordinates of k are in the reciprocal axes of the conventional cell."], "values": {"band_gap_eV": 3.54, "gap_type": "indirect", "valence_top_at": "near k = (0, 0.31, 0)", "conduction_bottom_at": "zone-boundary point k = (1, 0, 0)", "least_direct_gap_eV": 3.72, "least_direct_gap_at": "zone-boundary point k = (1, 0, 0)", "band_gap_with_spin_orbit_eV": 2.74, "least_direct_gap_with_spin_orbit_eV": 2.93}, "structure": {"cell": {"a": 14.215, "b": 4.518, "c": 11.42, "beta": 90.95}, "sites": [["Pb", "2a", 0, 0, 0], ["Pb", "2a", 0.0073, 0, 0.4964], ["H", "2a", 0.2737, 0, 0.8849], ["H", "2a", 0.6925, 0, 0.3588], ["H", "4b", 0.2983, 0.2839, 0.2892], ["H", "4b", 0.3023, 0.2161, 0.7393], ["S", "2a", 0.2385, 0, 0.7701], ["S", "2a", 0.7374, 0, 0.2511], ["Br", "2a", 0.0654, 0, 0.25], ["Br", "2a", 0.3579, 0, 0.0504], ["Br", "2a", 0.3664, 0, 0.45], ["Br", "2a", 0.6311, 0, 0.9432], ["Br", "2a", 0.6458, 0, 0.5426], ["Br", "2a", 0.9349, 0, 0.7447]], "relaxed_in": "r²SCAN+rVV10", "starting_structure": "a calculated one from the Alexandria database"}, "ground_state": {"method": "r²SCAN+rVV10", "program": "dft", "energy_above_hull_meV_per_atom": 20, "band_gap_eV": 3.09, "band_gap_with_spin_orbit_eV": 2.32, "magnetic_order": "none"}, "run_times": {"this_property": ["HSE06 single point with band energies, 2 runs (16 atoms): 24 s (15 k-points, bands at 4 k-points) and 27 s (16 k-points, bands at 7 k-points) on 16 vCPUs (Intel Xeon).", "HSE06+SOC single point with band energies (16 atoms, 15 k-points, bands at 4 k-points): 2.9 min on 16 vCPUs (Intel Xeon).", "Together these used 60 vCPU-minutes."]}}